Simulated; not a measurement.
{"formula": "TaV2B6", "space_group": "P6/mmm", "property": "plasma frequency and Fermi velocity", "method": {"name": "r²SCAN", "program": "The DFT code and BoltzTraP2 26.3.1", "known_error": "In our tests on 28 metals, its plasma frequencies missed the measured ones by 13% in the median and were mostly too high, most of all in the magnets Fe and FeSn, at 1.7 and 2.6 times the measured."}, "notes": ["BoltzTraP2 interpolated the bands from 540 irreducible k-points. The sums over the Fermi surface are at 300 K, without spin–orbit coupling. The plasma frequency is Drude's, unscreened. All electrons are taken to have one mean free path λ, which isn't calculated. Correlations that make electrons heavier are left out."], "structure": {"cell": {"a": 5.24, "c": 3.133}, "sites": [["Ta", "1a", 0, 0, 0], ["V", "2c", "1/3", "2/3", 0], ["B", "6k", 0.3375, 0, 0.5]], "relaxed_in": "r²SCAN", "starting_structure": "a calculated one from the Alexandria database"}, "values": {"plasma_frequency_eV": 5.91, "rms_fermi_velocity_1e5_m_per_s": 5.22, "resistivity_times_mean_free_path_1e-16_ohm_m2": 7.79, "lowest_plasma_frequency_eV": 5.43, "highest_plasma_frequency_eV": 6.77, "resistivity_times_mean_free_path_along_best_axis_1e-16_ohm_m2": 6.16, "resistivity_times_mean_free_path_along_worst_axis_1e-16_ohm_m2": 8.97}, "ground_state": {"method": "r²SCAN", "program": "dft", "energy_above_hull_meV_per_atom": 37, "magnetic_order": "none"}, "notes_on_the_results": {"notes": ["The plasma frequency is 5.43 eV in the ab plane and 6.77 along c, with a root mean square of 5.91. On their own k-mesh, these sums have 0.41 states per eV and atom at the Fermi level.", "The resistivity times λ is 8.97 × 10⁻¹⁶ Ω m² in the ab plane and 6.16 along c, with a harmonic mean of 7.79."]}, "run_times": {"this_property": ["r²SCAN single point with band energies, 2 runs (9 atoms, 832 k-points): 8 s (bands at 96 k-points) and 11 s (bands at 231 k-points) on 4 vCPUs (AMD EPYC).", "r²SCAN single point with band energies, 3 runs (9 atoms, 832 k-points): from 7 s (bands at 320 k-points) to 8 s (bands at 540 k-points) on 16 vCPUs (AMD EPYC), summing to 22 s.", "BoltzTraP2, band interpolation and Boltzmann transport, 3 runs (9 atoms, 5 bands): from 7 s (96 irreducible k-points) to 8 s (540 irreducible k-points) on 4 vCPUs (AMD EPYC), summing to 22 s.", "Together these used 8.6 vCPU-minutes."]}}